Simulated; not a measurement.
{"formula": "KAuSn3", "space_group": "I4mm", "property": "optical response and colour of a metal", "method": {"name": "r²SCAN", "program": "dft", "known_error": "In our tests on 21 metals, its reflectance near 633 nm missed the measured one by 4 percentage points in the median, but by 19 to 28 in copper, TiN and AuAl₂, and in an earlier test by 38 in VN."}, "notes": ["The spectrum is that of independent particles, without local fields or spin–orbit coupling. The free electrons' damping isn't calculated, but taken as 0.1 eV. The transitions between bands are smeared by 0.1 eV, and their lifetimes, which would smooth peaks and dips, are left out.", "A reflectance is a flat surface's at normal incidence, and the colour is that of its mirror reflection in daylight. They and ε are means over polarisations. The film is free-standing and has that mean ε, and the sunlight is AM1.5G. The sphere is far smaller than the wavelength, and a value for a range is a mean over photon energy. The dip is the lowest clear local minimum from 390 to 750 nm, and its place is only rough.", "r²SCAN puts the filled d bands of Au too high, so any transitions from them begin too low, in a true metal by some tenths of an eV.", "The lowest plasmon is taken as the first energy at which ε₁ rises through zero with an ε₂ under 2, or under 5 if that zero is sharp. The strongest peak of energy loss can lie far higher. Over 8 eV ε₁ often grazes zero, so the plasmon can be many eV wide, and another zero could have counted. Its energy hasn't been tested against measurement."], "values": {"unscreened_plasma_energy_of_free_electrons_eV": 4.8, "least_unscreened_plasma_energy_over_polarisations_eV": 3.11, "polarisation_of_plasmon_and_onset": "across c", "lowest_plasmon_eV": 11.48, "interband_onset_eV": null, "reflectance_percent": {"450 nm": 52, "550 nm": 48, "633 nm": 50, "650 nm": 51}, "permittivity_at_633_nm": {"ε1": 2.9, "ε2": 12}, "dip_in_reflectance": {"wavelength_nm": 600, "reflectance_percent": 47}, "interband_ε2": {"0.5 eV": 49, "0.75 eV": 38, "1 eV": 23, "1.25 eV": 17, "1.5 eV": 13, "2 eV": 12, "3 eV": 17, "5 eV": 4.5}, "colour_CIELAB": {"L*": 75, "a*": 2, "b*": -3, "C*": 4}, "sunlight_absorbed_by_an_opaque_piece_percent": 41, "daylight_through_a_10_nm_film_percent": 29, "width_of_hyperbolic_range_eV": 0.0, "absorption_of_a_small_sphere_in_water_um2_per_um3": {"400 to 700 nm": 16, "700 to 1350 nm": 5.9}, "mean_interband_ε2_from_800_to_2500_nm": 27}, "structure": {"cell": {"a": 4.935, "c": 11.639}, "sites": [["K", "2a", 0, 0, 0], ["Au", "2a", 0, 0, 0.3692], ["Sn", "2a", 0, 0, 0.6027], ["Sn", "4b", 0, 0.5, 0.2561]], "relaxed_in": "r²SCAN", "starting_structure": "a calculated one from the Alexandria database"}, "ground_state": {"method": "r²SCAN", "program": "dft", "energy_above_hull_meV_per_atom": 0, "magnetic_order": "none"}, "notes_on_the_results": {"notes": ["The free electrons' plasma energy is 4.80 eV (5.4 across c and 3.1 along c). The plasmon is given for light polarised across c, where the crystal conducts best. That polarisation's ε₁ first rises through zero at 2.48 eV, but with an ε₂ of 13 that is too damped to count as a plasmon. The lowest zero that is sharp, or has little loss, is the plasmon at 11.48 eV.", "Up to 8 eV, the mean ε₂ of the transitions between bands has a local peak of 18 at 2.8 eV. For light polarised across c, the ε₂ of the transitions between bands is already over 1 at 0.3 eV, the lowest energy that is looked at, so no onset is given. A clear window, in which it stays under 1 just above the plasmon, is looked for only where the plasmon lies under 5 eV.", "At 633 nm, by axis, ε is −4.0 + 11i across c and 17 + 14i along c. Depending on the polarisation, it reflects 53% across c and 44% along c, a contrast of 9 points.", "The absorption of a small sphere of it in water has no strong, clear peak between 0.5 and 5 eV, but rises to 122 μm² per μm³ by 5 eV. The sphere's plasmon needs ε₁ near −3.5 and a small ε₂.", "From 0.64 eV to 2.47 eV, ε₁ is negative for one polarisation and positive for another, and that is the widest of several such stretches. But to count as hyperbolic it has to be larger in size than ε₂ in both, and no such range is 0.05 eV wide. Within that stretch it comes nearest at 1.50 eV, where ε is −14 + 16i across c and 7.7 + 8.6i along c."]}, "run_times": {"this_property": ["r²SCAN single point with independent-particle optics (5 atoms, 512 k-points, 76 bands, k·p interpolation between the k-points): 66 s on 4 vCPUs (Intel Xeon)."]}}